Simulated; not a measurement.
{"formula": "Y6InGa2", "space_group": "Immm", "property": "magnetic ground state among collinear orders", "method": {"name": "r²SCAN", "program": "dft", "known_error": "On metals with no moment on V to Ni or in an f shell in our tests, it told rightly whether a magnet has a net moment or is an antiferromagnet in 4 of 7, gave moments to 7 of 18 that have no magnetic order, and made weak magnets' moments several times too large. Its competing phases and elements may have used any of our builds. Put on one zero, their energies agreed within 0.13 meV per atom in nine of ten, but about one magnetic run in fifty ended in another state."}, "values": {"magnetic_order": "none", "kind_of_order_is_decided_in_this_method": true, "net_moment_μB_per_formula_unit": 0.0}, "structure": {"cell": {"a": 9.678, "b": 9.722, "c": 10.621}, "sites": [["Y", "8l", 0, 0.1999, 0.239], ["Y", "8m", 0.3008, 0, 0.3205], ["Y", "8n", 0.278, 0.1816, 0], ["In", "2a", 0, 0, 0], ["In", "2c", 0.5, 0.5, 0], ["Ga", "4g", 0, 0.351, 0], ["Ga", "4j", 0.5, 0, 0.1193]], "relaxed_in": "r²SCAN", "starting_structure": "a calculated one from the Alexandria database"}, "ground_state": {"method": "r²SCAN", "program": "dft", "energy_above_hull_meV_per_atom": 3}, "notes_on_the_results": {"notes": ["No lower state came from starting with parallel or opposed spins. The first, coarse run had moments, which died in the relaxation."]}}